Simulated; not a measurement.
{"property": "migration barrier of a dopant or an impurity", "host": "CdTe", "host_structure": "zinc-blende", "guest": "N", "defect": "interstitial N", "charge": 1, "unpaired_electrons": 2, "choice_of_charge": "A rough first look in r²SCAN tried the charges +3, +1, 0 and −1. This one was taken as the lowest of those over part of the gap. It needn't be the stable one at a given Fermi level.", "definition": "The highest point of the lowest path that was found on which the guest can travel without end in at least one direction, counted from the defect's lowest form (a form is a relaxed local minimum), at a fixed charge and spin. As for diffusion in equilibrium, the path needn't pass through that form, though a guest that starts there has to get out of it first. The guest may take a host atom's site while that atom stays beside it (within 3.3 Å for the lowest form, unless the path has a lower one, and about 4.7 Å on the way, or 0.3 Å more in the larger cell). It leaves out the energy to form the defect, and any trapping at others.", "method": "Plane-wave PAW DFT in our DFT code, on the host's r²SCAN lattice, with the supercell fixed and all atoms free. Forms were relaxed from many starts and joined by climbing-image elastic bands, in r²SCAN at 420 eV, in 64 sites with 2×2×2 k-points. The search then went on from its low forms and hops in 128 sites with one mean-value k-point. In all it took 163 relaxations and 104 bands in r²SCAN. r²SCAN's barrier is from single points on the deciding structures, at 520 eV with 2×2×2 k-points. HSE06's adds to each of those the change from r²SCAN to HSE06 in the 64-site cell, where both relaxed the forms and the bands. HSE06 had no search of its own. The number of unpaired electrons was held, and a path on which it changes could be lower. A charged cell has a uniform background, and no correction, which would nearly cancel in a barrier. There is no zero-point, thermal, spin–orbit or added dispersion term.", "known_errors": "Against measured barriers of interstitials, r²SCAN missed 13 in covalent semiconductors, mostly silicon, by 0.11 eV on average (at worst 0.75 too low); 5 of H, Li and He in TiO₂, SnO₂ and In₂O₃ by 0.42 eV on average (at worst 1.15 too low); and 10 loosely measured ones, most in nitrides, by 0.43 eV on average (at worst 1.15 too low). HSE06 did about as well. None was of a halogen or in HfO₂, ZrO₂ or Al₂O₃, and a measured barrier can include trapping or be along a harder direction. The search can miss a lower form or path. A second one, with other random starts and twice the effort, moved 3 of 97 barriers by over 0.1 eV. VASP, on the same structures, came within 0.02 eV of 18 r²SCAN barriers of closed-shell defects in hosts with a gap, on average, and 0.11 at worst.", "migration_barrier_eV": {"r2SCAN": 0.92, "HSE06": 0.91}, "r2SCAN_barrier_is_for_travel": "in all three dimensions", "directions": {"about": "These are r²SCAN's as relaxed, and those by extent count from form A. Directions and planes are in the conventional cell, and stand for their equivalents, which together may span more dimensions than one path does. All but the lowest had a lighter search, and so are upper bounds.", "r2SCAN_barriers_by_extent_of_travel_eV": {"in all three dimensions": 0.92}}, "path": {"about": "Structures and energies here are r²SCAN's as relaxed, before the final single points, and energies count from form A. A letter stands for all of a form's copies by symmetry, and a hop may be taken either way. Up to five of the lowest forms are listed, with those on the path. Other atoms than those named may lie well off their sites.", "forms": {"A": {"r2SCAN_energy_eV": 0.0, "is": "N between the sites. Nearest to the guest are 1 Te at 1.94 Å and 2 Cd at 2.29 to 2.30 Å."}, "B": {"r2SCAN_energy_eV": 0.11, "is": "N between the sites. Nearest to the guest are 1 Te at 1.93 Å and 1 Cd at 2.21 Å."}, "C": {"r2SCAN_energy_eV": 1.41, "is": "N between the sites. Nearest to the guest are 4 Cd at 2.75 to 2.77 Å and 6 Te at 3.31 to 3.35 Å."}}, "hops": [{"hop": 1, "between": ["B", "A"], "largest_moves": "N by 0.9 Å", "r2SCAN_energies_along_it_eV": [0.15, 0.15, 0.13, 0.02, 0.01]}, {"hop": 2, "between": ["B", "B"], "largest_moves": "N by 2.5 Å", "r2SCAN_energies_along_it_eV": [0.15, 0.26, 0.63, 0.92, 0.6, 0.16, 0.12], "is_the_highest": true}], "a_sequence_of_hops_that_repeats": [1, 2, 1], "at_the_highest_saddle": "Nearest to the guest are 1 Cd at 2.17 Å and 2 Te at 2.19 to 2.22 Å."}, "other_spins_with_energies_over_this_lowest_form": [{"unpaired_electrons": 0, "is_a_closed_shell": true, "lowest_form_eV": {"r2SCAN": 0.34, "HSE06": 0.21}, "top_of_its_path_eV": {"r2SCAN": 0.9, "HSE06": 0.99}}], "r2SCAN_as_relaxed_by_sites_in_the_supercell_eV": {"64": 0.93, "128": 0.92, "64, for the larger cell's form and saddle": 0.93}, "structures": {"about": "The cells are the host's r²SCAN ones. The atoms are those within 4.5 Å of the guest, in Å from it, as r²SCAN relaxed them. The saddle needn't lie beside the lowest form.", "space_group": "F-43m (216)", "conventional_cell_ang": [[6.557, 0.0, 0.0], [0.0, 6.557, 0.0], [0.0, 0.0, 6.557]], "supercell_ang": [[0.0, 13.115, 13.115], [13.115, 0.0, 13.115], [13.115, 13.115, 0.0]], "lowest_form": ["N 0.00 0.00 0.00", "Te -0.05 1.94 0.11", "Cd 1.54 -0.77 -1.51", "Cd -1.51 -0.80 1.54", "Te -0.06 -2.24 -3.28", "Te -3.30 -2.25 -0.05", "Te 3.31 -2.24 0.09", "Te 0.08 -2.24 3.33", "Cd -1.96 3.08 -1.95", "Cd 2.01 3.09 2.01"], "highest_saddle": ["N 0.00 0.00 0.00", "Cd 0.01 0.01 -2.17", "Te 1.48 -1.47 0.64", "Te -1.49 1.50 0.66", "Cd -0.09 -3.30 2.24", "Cd 3.31 0.10 2.24", "Cd -3.31 -0.08 2.24", "Te -1.80 -1.79 -3.09", "Cd 0.09 3.32 2.24", "Te 1.80 1.82 -3.09"]}, "warnings_in_any_run_including_those_set_aside": {"cutoff_below_recommended": "The cutoff of 420 eV is below the recommended 500 eV.", "changed_spin": "The magnetic moment of an atom or the cell changed by 0.2 Bohr magnetons between two SCF runs.", "neb_end_point": "The last end point has a residual force of 0.0616 eV/Å, so the barrier from this end point is underestimated.", "lost_moment": "An atom or the cell lost its initial magnetic moment.", "barrier_in_doubt": "The path is highest at an end point, so it has no barrier, to the accuracy of force_tolerance."}, "run_times": ["a first look at one charge, with several r²SCAN relaxations side by side, in our DFT code (65 atoms): 3,345 s on 16 vCPUs (AMD EPYC).", "a stretch of the search, which is many r²SCAN relaxations and elastic bands, in our DFT code, 8 runs (65 to 129 atoms): 494 to 6,639 s each on 32 vCPUs (AMD EPYC, Intel Xeon).", "r²SCAN single point, in our DFT code, 6 runs (65 atoms): 69 to 152 s each on 16 vCPUs (AMD EPYC).", "a stretch of the search, which is many r²SCAN relaxations and elastic bands, in our DFT code, 13 runs (65 to 129 atoms): 3,604 to 7,339 s each on 16 vCPUs (AMD EPYC, Intel Xeon).", "r²SCAN single point, at the higher cutoff and on the finer mesh, in our DFT code, 9 runs (129 atoms): 297 to 857 s each on 16 vCPUs (AMD EPYC).", "relaxations in r²SCAN and then in HSE06, in our DFT code, 2 runs (65 atoms): 978 to 1,147 s each on 32 vCPUs (AMD EPYC).", "elastic bands in r²SCAN and then in HSE06, with their ends' relaxations, in our DFT code, 5 runs (65 atoms): 1,717 to 8,037 s each on 32 vCPUs (AMD EPYC, Intel Xeon).", "HSE06 single point, in our DFT code, 2 runs (65 atoms): 958 to 1,555 s each on 16 vCPUs (AMD EPYC).", "relaxations in r²SCAN and then in HSE06, in our DFT code, 2 runs (65 atoms): 879 to 988 s each on 16 vCPUs (AMD EPYC).", "r²SCAN single points that test a closed shell against spin-polarised states, in our DFT code (129 atoms): 910 s on 16 vCPUs (AMD EPYC).", "r²SCAN and HSE06 single points that test a closed shell against spin-polarised states, in our DFT code, 2 runs (65 atoms): 3,360 to 4,040 s each on 16 vCPUs (AMD EPYC).", "r²SCAN and HSE06 single points that test a closed shell against spin-polarised states, in our DFT code (65 atoms): 2,097 s on 32 vCPUs (AMD EPYC)."]}